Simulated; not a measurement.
{"formula": "TlSbP2S6", "space_group": "P2_1", "property": "point defect", "of": {"defect": "Tl vacancy"}, "method": {"name": "HSE06 supercell at one k-point, with the atoms held where r²SCAN+rVV10 left them after a search in PBEsol, and corrected for its size", "program": "VASP 6.6.1, with our DFT code for the band gap and the permittivities, and pydefect 0.10.1 for the correction"}, "notes": ["Charges from +1 to −3 were calculated, in a supercell of 60 atoms whose images lie 10.1 Å apart. There, at one mean-value k-point, away from Γ, VASP relaxed eleven defect structures with PBEsol, and then, with r²SCAN+rVV10, the best at each charge that the defect held. A relaxation stops, often at its first step in the second functional, once it is predicted to gain under 4 meV more in the first or 8 meV in the second, and that gain is counted. One that runs out of steps may have up to 50 meV left. The size correction (after Kumagai and Oba) uses a static permittivity of 13 to 24 by axis.", "In such a compound of Tl, HSE06's gap may be too wide as well as too narrow, and the levels' depths err with it.", "The remaining notes are on the crystal's structure and ground state.", "The gap in r²SCAN+rVV10 is typically 20 to 30% too narrow, by our tests."], "caution": "Some of these results are doubtful; see the notes after them.", "values": {"host_band_gap_eV": 2.63, "stable_charges": null, "transition_levels": [{"charges": "0/-1", "above_valence_band_eV": null, "below_conduction_band_eV": null}, {"charges": "-1/-3", "above_valence_band_eV": null, "below_conduction_band_eV": null}]}, "structure": {"cell": {"a": 6.592, "b": 7.667, "c": 9.597, "beta": 91.13}, "sites": [["Tl", "2a", 0.1898, 0, 0.006], ["Sb", "2a", 0.3159, 0.7119, 0.4834], ["P", "2a", 0.1939, 0.2917, 0.3259], ["P", "2a", 0.3002, 0.5106, 0.1916], ["S", "2a", 0.0707, 0.7062, 0.7529], ["S", "2a", 0.0897, 0.6964, 0.2291], ["S", "2a", 0.1683, 0.4069, 0.5206], ["S", "2a", 0.3309, 0.4247, 0.0003], ["S", "2a", 0.4123, 0.1014, 0.3245], ["S", "2a", 0.441, 0.0863, 0.6991]], "relaxed_in": "r²SCAN+rVV10", "starting_structure": "a calculated one from the Materials Project"}, "ground_state": {"method": "r²SCAN+rVV10", "program": "our DFT code", "energy_above_hull_meV_per_atom": 0, "magnetic_order": "none"}, "notes_on_the_results": {"notes": ["VASP then ran HSE06 on two of the defect's structures and on the perfect cell, with the atoms held. Those are the states that were stable in r²SCAN or might become so, and the hybrid hasn't tested any other charge. The valence-band top is the perfect cell's highest level, moved by r²SCAN's step from its k-point to the true top, and the gap of 2.6 eV is HSE06's by our DFT code. These values leave out spin–orbit coupling, which narrows the ground state's gap by 0.06 eV.", "The study in r²SCAN has these doubts. At a charge of −3, but for the move of the conduction-band bottom to HSE06's, electrons are bound hardly more deeply than in the perfect crystal, if at all, and may lie on the host. So that charge isn't counted. Whether a charge more positive than −2 is stable isn't known, since that turns on an energy that this method can't give. Whether a charge more negative than −2 is stable isn't known, since that turns on an energy that this method can't give. The hybrid ran only on its structures, so a level beside a charge of −3 isn't settled here either.", "As the Fermi level rises through the gap, the defect's charge seems to go from 0 to −1, then −3. (0/−1) isn't settled: at a charge of 0, its hole might trap itself in so polar a crystal, and no distortion that would trap it was calculated. (−1/−3) isn't settled: at a charge of −2, not every starting structure settled in the search for a distortion that traps its hole. Whatever that state's energy, the charges −1 and −3 cross 2.40 eV above the valence-band top and 0.23 eV below the conduction-band bottom. The charge of −1 may not be stable at all, since the state at a charge of −2 may lie lower. It isn't known whether the defect can turn positive.", "Counting from the valence-band top, the study from r²SCAN+rVV10's energies, in the same gap, has (0/−1) not settled; (−1/−3) unsettled at 2.33 eV. Not all of that study's levels are settled.", "At a charge of −1, its 9 nearest S (at first 3.21 to 3.48 Å away) move by under 0.05 Å on average, and its 3 nearest P (at first 3.71 to 3.89 Å away) move about 0.05 Å inwards. At a charge of −3, its 9 nearest S (at first 3.21 to 3.48 Å away) move by up to 0.1 Å outwards and 0.1 Å inwards, and its 3 nearest P (at first 3.71 to 3.89 Å away) move by under 0.05 Å on average, and one S and one Sb have formed a bond of 2.63 Å.", "Not every starting structure settled in the search for a distortion that traps a hole at a charge of −3, so a lower state at a charge of −2 may have been missed."], "on_the_method": {"known_error": "This sort of defect wasn't checked systematically, but donors' levels deeper than 0.1 eV were 0.3 eV from measured ones on average, and anion vacancies' 0.5 eV."}}, "run_times": {"this_property": ["Our DFT code, r²SCAN single point (20 atoms, 24 k-points): 18 s on 4 vCPUs (AMD EPYC).", "Our DFT code, r²SCAN single point (20 atoms, 80 k-points): 13 s on 16 vCPUs (AMD EPYC).", "Our DFT code, r²SCAN single point with band energies, 3 runs (20 atoms, 24 k-points): from 12 s (bands at 20 k-points) to 23 s (bands at 74 k-points) on 16 vCPUs (AMD EPYC), summing to 51 s.", "Our DFT code, HSE06 single point with band energies (20 atoms, 24 k-points, bands at 3 k-points): 1.8 min on 32 vCPUs (Intel Xeon).", "Our DFT code, r²SCAN single point with band energies (20 atoms, 36 k-points, bands at 4 k-points): 36 s on 4 vCPUs (Intel Xeon).", "Our DFT code, r²SCAN DFPT Γ-point phonons, permittivity and Born charges with their ground state (20 atoms, 36 k-points, further k-points of its own for the field's response): 67 s on 16 vCPUs (AMD EPYC).", "pydefect, finite-size charge corrections, 30 runs: 1 to 3 s each on 4 vCPUs (AMD EPYC), summing to 63 s.", "Its runs, timed or not, include those on the perfect crystal, and the semilocal search for the defect's structures."]}}